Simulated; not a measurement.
{"formula": "CsNaBa2I6", "space_group": "R3", "property": "orbital make-up of the electronic states", "method": {"name": "r²SCAN+rVV10, with Löwdin's projections of the states", "program": "our DFT code", "known_error": "In our tests on 61 crystals, our DFT code and VASP agreed within 0.05 eV on a centre and 1 point on a share nine times in ten, but another choice of orbitals often changes a share by 10 to 60% of itself, and typically moves a centre by 0.1 eV, or by 0.3 for an early metal's d and 0.7 for a metal's p."}, "notes": ["Our DFT code projects the states on free atoms' orbitals, made orthogonal by Löwdin's method, and our own script averages over energy, so counts and shares are approximate.", "A shell's centre is the mean energy of the middle 80% of its filled states, over all its element's atoms, and its marks are the means around their 10% and 90% points. Its count includes its share of the bonds, so a formally empty shell has one too.", "Energies are from the valence-band top, and states are counted down to −17 eV. A shell may have gaps between its marks, so its centre is a mean and needn't be a level. Weight in a distant band can pull a mark far out, and the centre too.", "The shares of the highest filled and the lowest empty state are means over any states that are degenerate with them. Those within 0.3 eV can differ, since a flatter band nearby can outweigh that state.", "The rest of the states lies in shells that aren't named, such as most elements' outer s, or in no orbital, as between the atoms. At the lowest empty state it is so large that the named shells are a poor description. Most metals' empty p shells aren't projected on, so their neighbours' counts and shares take in part of that weight.", "The empty d shell of Ba is projected on for the shares, and not for the counts.", "The empty d shell of Cs isn't projected on, so the other atoms' shares take in part of that weight.", "The d shell of Ba is wide enough to take in part of the neighbours' states, so its weight in the filled states can be too high.", "These states are calculated without spin–orbit coupling, which would split Ba 5p, Cs 5p and I 5p.", "The remaining notes are on the crystal's structure and ground state.", "The gap of a halide in r²SCAN+rVV10 is typically 25 to 35% too narrow, by our tests.", "With spin–orbit coupling a gap in r²SCAN+rVV10 is usually too narrow, so it needn't be nearer the real one than the gap without."], "values": {"filled_shells": {"Cs 5p": {"electrons_per_atom": 6.0, "centre_eV": -6.94, "lower_mark_eV": -7.0, "upper_mark_eV": -6.9}, "Ba 5p": {"electrons_per_atom": 6.0, "centre_eV": -11.94, "lower_mark_eV": -12.2, "upper_mark_eV": -10.8}, "I 5p": {"electrons_per_atom": 5.8, "centre_eV": -0.71, "lower_mark_eV": -1.4, "upper_mark_eV": -0.1}}, "shares_within_0.3_eV_of_the_valence_band_top_percent": {"I 5p": 97, "Ba 5d": 2, "the rest": 2}, "shares_within_0.3_eV_of_the_conduction_band_bottom_percent": {"Ba 5d": 71, "I 5p": 3, "the rest": 25}, "shares_of_the_highest_filled_state_percent": {"I 5p": 98, "Ba 5d": 1, "the rest": 2}, "shares_of_the_lowest_empty_state_percent": {"Ba 5d": 6, "I 5p": 1, "the rest": 94}}, "structure": {"cell": {"a": 8.741, "c": 23}, "sites": [["Cs", "3a", 0, 0, 0], ["Na", "3a", 0, 0, 0.4739], ["Ba", "3a", 0, 0, 0.2753], ["Ba", "3a", 0, 0, 0.7921], ["I", "9b", 0.0231, 0.334, 0.5461], ["I", "9b", 0.0268, 0.6094, 0.0466]], "relaxed_in": "r²SCAN+rVV10", "starting_structure": "a calculated one from the Alexandria database"}, "ground_state": {"method": "r²SCAN+rVV10", "program": "our DFT code", "energy_above_hull_meV_per_atom": 105, "magnetic_order": "none"}, "notes_on_the_results": {"notes": ["The highest energy at which Cs 5p holds most of the states is −6.89 eV, and the next band begins 5.15 eV above that. The highest energy at which Ba 5p holds most of the states is −11.84 eV, and the next band begins 0.80 eV above that."]}, "run_times": {"this_property": ["Our DFT code, r²SCAN+rVV10 single point with density of states, 2 runs (10 atoms, 4×4×4 k-mesh, 8×8×8 k-mesh for the density of states): 35 s each on 16 vCPUs (AMD EPYC).", "Of these, the runs added for the analysis of the shells (methods run: r²SCAN+rVV10) used 9.3 vCPU-minutes.", "Of these, the runs added for the analysis of the band edges (methods run: r²SCAN+rVV10) used 9.3 vCPU-minutes.", "A calculation may also rest on runs that weren't added for it."]}}